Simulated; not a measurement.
{"formula": "Hf3VGa2N2", "space_group": "P3m1", "property": "Bader charges", "method": {"name": "r²SCAN, with Bader's analysis of the density", "program": "our DFT code", "known_error": "In our tests on over 100 crystals, our DFT code's and VASP's mean charges of an element differed by 0.01 e in the median, and by about 0.3 e at most, in perchlorates, where our DFT code's match a calculation with all the electrons."}, "notes": ["Sites are numbered by element in the order of the structure's list, and are given only where an element's atoms differ by 0.05 e or more.", "A Bader charge is not an oxidation state: in a salt it's usually smaller, and in an alloy it also counts how the atoms share the space.", "Our own script averages the atoms' charges, and gives any maximum of the density on a bond between two like atoms of a non-metal or metalloid to those atoms.", "Electrons between the atoms, as in an electride, count as an atom's unless the density has a maximum there.", "The values leave out spin–orbit coupling.", "The remaining notes are on the crystal's structure and ground state.", "A non-collinear magnetic order, of which none was calculated, may be lower.", "r²SCAN can give a metal moments that are too large, or that the real one lacks, and can choose the wrong order."], "values": {"mean_charges_e": {"Hf": 1.55, "V": 1.22, "Ga": -1.0, "N": -1.93}, "charges_of_unlike_sites_e": {"Ga1": -0.92, "Ga2": -1.09, "N1": -1.98, "N2": -1.88}, "mean_basin_volumes_Å3": {"Hf": 13.6, "V": 10.4, "Ga": 21.4, "N": 11.5}}, "structure": {"cell": {"a": 3.165, "c": 13.48}, "sites": [["Hf", "1a", 0, 0, 0], ["Hf", "1a", 0, 0, 0.3285], ["Hf", "1b", "1/3", "2/3", 0.5185], ["V", "1b", "1/3", "2/3", 0.8325], ["Ga", "1a", 0, 0, 0.6834], ["Ga", "1b", "1/3", "2/3", 0.165], ["N", "1c", "2/3", "1/3", 0.4237], ["N", "1c", "2/3", "1/3", 0.9068]], "relaxed_in": "r²SCAN", "starting_structure": "a calculated one from the Open Quantum Materials Database"}, "ground_state": {"method": "r²SCAN", "program": "our DFT code", "energy_above_hull_meV_per_atom": 110, "magnetic_order": "antiferromagnetic"}, "run_times": {"this_property": ["Our DFT code, r²SCAN single point with Bader charges (16 atoms, 512 k-points, spin-polarised): 65 s on 16 vCPUs (Intel Xeon)."]}}